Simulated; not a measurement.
{"formula": "LaCrO4Br", "space_group": "C2/m", "property": "effective masses", "method": {"name": "r²SCAN without spin–orbit coupling or phonons, as the bare bands' conductivity masses, averaged over each edge's carriers at 300 K", "program": "The DFT code and BoltzTraP2 26.3.1"}, "notes": ["A carrier's mass is the harmonic mean over directions.", "The distance to the next band is the least at one k-point, among the states within 0.1 eV of the edge.", "Values are capped at 50 mₑ. A heavier mass is only rough, and the interpolation's noise can make it far too light.", "Coordinates of k are in the reciprocal axes of the conventional cell.", "The remaining notes are on the crystal's structure and ground state.", "The gap in r²SCAN is typically 20 to 30% too narrow, by our tests."], "caution": "Some of these results are doubtful; see the notes after them.", "structure": {"cell": {"a": 10.512, "b": 7.396, "c": 6.916, "beta": 103.83}, "sites": [["La", "4i", 0.235, 0, 0.1348], ["Cr", "4i", 0.3639, 0, 0.7394], ["Br", "4i", 0.0238, 0, 0.7537], ["O", "4i", 0.2908, 0, 0.505], ["O", "4i", 0.4792, 0, 0.2359], ["O", "8j", 0.1806, 0.3243, 0.1408]], "relaxed_in": "r²SCAN", "starting_structure": "a calculated one from the Alexandria database"}, "values": {"electron_mass_mₑ": 8.6, "electron_masses_by_direction_mₑ": {"at 4° from c": 5.0, "at 4° from the normal to the bc plane": 10, "along b": 19}, "electron_density_of_states_mass_mₑ": 12, "effective_density_of_conduction_states_at_300_K_per_cm3": 1e+21, "conduction_bottom_at": "zone-boundary point k = (0, 0, 0.5)", "distance_to_the_next_conduction_band_eV": 0.0, "hole_mass_mₑ": 1.2, "hole_masses_by_direction_mₑ": {"along c": 0.4, "normal to the bc plane": "over 50", "along b": "over 50"}, "hole_density_of_states_mass_mₑ": 8.2, "effective_density_of_valence_states_at_300_K_per_cm3": 5.9e+20, "valence_top_at": "zone-boundary point k = (1, 0, 0)", "distance_to_the_next_valence_band_eV": 0.59}, "ground_state": {"method": "r²SCAN", "program": "dft", "energy_above_hull_meV_per_atom": 0, "magnetic_order": "none"}, "notes_on_the_results": {"notes": ["Holes, whose edge lies at the zone-boundary point k = (1, 0, 0): 0.40 mₑ along c, 200 normal to the bc plane and 580 along b, with a harmonic mean of 1.21. Their density-of-states mass, with all bands and valleys, is 8.21 mₑ. At the edge's own wavevector, the next band lies 0.69 eV lower. Among the states within 0.1 eV of the edge, that vertical distance falls to about 0.59 eV."], "on_the_method": {"known_error": "We have no test on bands as narrow as its electrons', whose masses depend strongly on the functional, and whose real carriers often hop as small polarons."}}, "run_times": {"this_property": ["r²SCAN single point with band energies, 6 runs (14 atoms, 45 k-points): from 7 s (bands at 57 k-points) to 28 s (bands at 320 k-points) on 16 vCPUs, summing to 90 s.", "r²SCAN single point with band energies (14 atoms, 45 k-points, bands at 2 k-points): 14 s on 4 vCPUs (Intel Xeon).", "BoltzTraP2, band interpolation and Boltzmann transport (14 atoms, 5 bands, 760 irreducible k-points): 31 s on 4 vCPUs (AMD EPYC).", "Together these used 27 vCPU-minutes."]}}